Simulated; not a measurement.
{"formula": "BaRuO3", "space_group": "R-3m", "property": "the optical frequencies, with the atoms that move in each", "method": {"name": "lattice dynamics at Γ, starting from the crystal as relaxed in r²SCAN+D4", "program": "our DFT code", "run_in": "r²SCAN+D4", "as_run": ["Our DFT code calculated the vibrations at Γ from displacements in r²SCAN+D4, for the relaxed crystal, in its magnetic order and averaged over that order's domains."], "in_general": "The harmonic frequencies at the zone centre of the primitive cell are calculated in the ground state's own method and magnetic order, for a metal or an insulator. They leave out the longitudinal shift, anharmonicity and the rest of the zone, so they can't show that a crystal is stable. Against 15 or more crystals' measurements, r²SCAN's and HSE06's highest frequency was typically 2 or 3% off, more if soft. Our DFT code gives the force constants, or VASP the forces on displaced atoms, from which our own scripts take them. The scripts impose the crystal's symmetry and the acoustic sum rule, and find the modes.", "caveats": ["The ground state's runs didn't search the filling of the open d or f shell, so a state of lower energy, perhaps with a gap, may have been missed."]}, "notes": ["Our DFT code calculated the vibrations at Γ from displacements in r²SCAN+D4, for the relaxed crystal, in its magnetic order and averaged over that order's domains."], "structure": {"cell": {"a": 5.754, "c": 21.504}, "sites": [["Ba", "3a", 0, 0, 0], ["Ba", "6c", 0, 0, 0.2178], ["Ru", "3b", 0, 0, 0.5], ["Ru", "6c", 0, 0, 0.3833], ["O", "9e", 0.5, 0, 0], ["O", "18h", 0.1568, 0.8432, 0.5584]], "relaxed_in": "r²SCAN+D4", "starting_structure": "a calculated one from the Materials Project"}, "values": {"lowest_optical_vibration_at_Γ_in_cm⁻¹": 69, "highest_vibration_at_Γ_without_the_longitudinal_shift_in_cm⁻¹": 642}, "notes_on_the_results": {"notes": ["Optical vibrations at Γ in cm⁻¹, each with the element that has the largest share of its kinetic energy: 69 (×2, 51% O), 73 (63% Ba), 87 (99% Ba), 87 (88% Ba), 104 (×2, 98% Ba), 118 (×2, 67% Ba), 125 (×2, 55% Ba), 165 (100% O), 172 (82% Ru), 198 (100% O), 205 (×2, 58% Ru), 227 (×2, 57% Ru), 287 (84% Ru), 293 (×2, 72% O), 306 (100% O), 309 (×2, 90% O), 310 (88% O), 342 (×2, 91% O), 399 (×2, 100% O), 410 (×2, 94% O), 428 (79% O), 502 (86% O), 533 (×2, 87% O), 550 (×2, 78% O), 594 (85% O), 617 (×2, 98% O), 620 (97% O), 642 (98% O).", "Each element's frequency in cm⁻¹, if one of its atoms moved in every primitive cell, all in step, with the other atoms held, as a root mean square over sites and directions: Ba 95, Ru 278 and O 415. The root mean square of all the frequencies at Γ, with the three acoustic ones as zero, is 348 cm⁻¹."]}, "run_times": {"this_calculation": ["Our DFT code, r²SCAN+D4 finite-difference Γ-point phonons with their ground state (15 atoms, 486 k-points, spin-polarised): 41 min on 16 vCPUs (Intel Xeon)."]}}